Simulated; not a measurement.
{"material": "amorphous SiO₂/largely crystalline HfO₂ with an oxide layer of 75% Rb and 25% Y", "family": "dipole layers between amorphous silica and largely crystalline hafnia", "design": {"dopant": "Rb", "codopant": "Y", "share": 25}, "added_cations_1e14_per_cm2": {"Rb": 5.44, "Y": 1.81}, "method": "Learned potentials made this structure. NEP89 quenched the two films, and PET-MAD relaxed them, and then, with every mass set to 25 u, melted the middle of the stack at 5000 K, held it at 3200 K for 4.5 ps, cooled it to 1400 K in 9 ps and then to 100 K, and relaxed it. r²SCAN at 500 eV (PAW, Γ point, dipole correction) then relaxed it for up to 12 steps, towards 0.12 eV/Å. Atoms tagged 0 stayed where the potentials put them, and those tagged 2 moved as one body. The undoped stacks' and crystalline oxides' values were calculated beforehand in the DFT code, with the same PAW files. A threshold shift is the vacuum step of a blank, which is the same stack with a layer of HfO₂, less this stack's.", "check_against_measurements": "This method missed its check: for six elements, differences between mean shifts were 0.32 V off, where 0.25 was allowed and predicting no change gives 0.44. That supports a large change's direction, and not its size. The other quantities are unchecked. No measured shift was compared for Rb. Measured with Y alone, in other stacks: −0.14 V for 0.1 nm of its oxide, and −0.22 V for 0.7 nm (Zheng et al., IEEE Transactions on Electron Devices, 2022).", "limits": "There is no silicon channel, gate metal or fixed charge, and the layer was put at the interface by hand. The potentials have no explicit long-range electrostatics. PET-MAD's energies favour large dipoles more than r²SCAN's do, so it probably exaggerates differences between layers. The slab's free faces can set its gap. The melt's height is fixed by an assumed volume for each oxide, which the added thickness mostly repeats.", "note": "This is one small glass. Its step scatters from glass to glass by 0.6 to 1.2 V, depending on the layer, so only the mean of many is a prediction. A state's shares are as the DFT code divides it among the atoms, and another division would give other shares.", "zero_of_the_shifts": "The blank only adds HfO₂ to HfO₂, which should shift nothing, yet its vacuum step lies 0.26 ± 0.05 V from that of the stack with no layer, for an unknown cause. So the zero of these shifts is unsure by about that much, and those from the blank were mostly more negative than the measured ones.", "threshold_shift_of_all_cells_V": {"mean": -1.668, "standard_error": 0.107, "cells": 122, "mean_from_the_stack_with_no_layer": -1.406}, "r2SCAN": {"vacuum_step_hafnia_less_silica_eV": -0.3, "slab_gap_eV": 4.046, "highest_filled_state_shares": {"O": 0.94, "Si": 0.0, "Hf": 0.06, "Rb": 0.0, "Y": 0.0}, "lowest_empty_state_shares": {"O": 0.66, "Si": 0.24, "Hf": 0.01, "Rb": 0.05, "Y": 0.04}, "threshold_shift_V": -0.434, "largest_force_left_eV_per_angstrom": 0.118, "dopants": {"Rb": {"effective_coordination_number": 6.24, "oxygen_bond_angstrom": 2.987, "share_of_its_oxygens_on_Si": 0.58, "share_of_its_oxygens_on_Hf": 0.58}, "Y": {"effective_coordination_number": 4.45, "oxygen_bond_angstrom": 2.217, "share_of_its_oxygens_on_Si": 0.88, "share_of_its_oxygens_on_Hf": 0.12}}, "Si_O_Si_bridges": 42, "oxygens_on_one_Si": 12, "O_O_bonds": 0}, "structure_from_the_learned_potentials": {"cell_angstrom": [10.5, 10.5, 30.0], "elements": "O O Si O O O O O O O Si O O O Si Si O O Si Si O O Si Si O O Si O Si Si O Si Si Si Si Si O Si Si O Si O Si O O O O O Si O O O O O O Si O O O O O O O Si O O Si O O O O O O Hf Hf Hf O O O Hf O O O O O Hf O O O Hf Hf Hf O O O Hf O O O O O Hf O O O O O O O Hf O O O O Hf O Hf O O Hf Hf O O O Hf O O O O O Hf O Hf Hf Hf Hf O Hf O O O Hf O Hf O Rb O O Rb Rb Y O Y O Rb O Rb Rb", "tags": "10100010110100101111011010000011100011111111101011110000100000100001011122112221211122111112122221211212212122121111121221112222222111121112222111111111111111", "positions_angstrom": [[8.507, 8.873, 10.339], [10.096, 2.97, 6.394], [2.734, 6.614, 15.563], [10.276, 7.886, 8.517], [8.275, 9.634, 7.874], [0.673, 5.413, 7.635], [7.914, 3.928, 10.743], [6.567, 9.819, 5.729], [1.242, 6.418, 10.051], [9.723, 2.165, 11.043], [7.968, 6.648, 6.743], [9.611, 10.24, 12.258], [10.433, 0.871, 7.938], [6.603, 4.826, 8.735], [9.024, 8.724, 11.888], [10.237, 1.318, 6.384], [1.352, 5.981, 16.14], [9.802, 2.031, 13.734], [4.909, 1.66, 14.117], [0.569, 6.223, 11.492], [8.426, 7.992, 5.887], [3.016, 2.932, 11.498], [2.782, 7.604, 12.966], [3.906, 7.888, 8.293], [2.501, 8.928, 12.04], [9.047, 0.356, 5.759], [1.273, 0.52, 8.769], [5.052, 3.951, 6.913], [8.095, 9.594, 6.261], [8.754, 8.41, 8.825], [1.9, 6.292, 12.446], [2.855, 9.572, 10.606], [3.289, 2.037, 10.136], [2.573, 0.771, 6.229], [4.541, 2.48, 7.364], [5.128, 10.182, 6.394], [3.656, 0.514, 10.658], [10.176, 1.256, 12.323], [0.099, 3.356, 14.472], [7.855, 8.516, 12.94], [6.488, 4.688, 10.41], [3.279, 1.594, 13.854], [2.28, 2.283, 12.821], [10.327, 4.776, 11.311], [10.106, 7.485, 11.906], [2.347, 10.496, 7.665], [5.06, 1.215, 15.684], [4.578, 6.407, 8.144], [9.453, 3.681, 10.445], [6.265, 5.938, 11.395], [5.348, 3.685, 10.936], [5.398, 3.175, 13.861], [7.896, 7.128, 8.312], [5.435, 1.147, 7.076], [3.135, 2.264, 6.568], [9.962, 4.317, 7.356], [0.421, 3.188, 16.04], [4.354, 2.448, 8.97], [2.32, 7.533, 8.054], [6.473, 6.124, 6.386], [8.878, 5.3, 6.633], [1.109, 0.936, 5.548], [3.865, 8.595, 9.769], [0.96, 6.769, 8.529], [9.624, 3.639, 8.803], [4.681, 8.892, 7.279], [5.628, 5.337, 7.536], [1.827, 1.916, 9.409], [3.78, 10.468, 5.47], [6.042, 9.051, 15.647], [1.282, 1.124, 12.301], [1.381, 9.877, 9.915], [5.814, 5.569, 22.52], [7.069, 2.067, 24.101], [8.591, 3.963, 19.136], [5.39, 1.977, 20.212], [8.537, 5.571, 22.706], [5.814, 2.068, 22.519], [5.777, 0.318, 24.476], [10.038, 5.228, 16.486], [5.775, 7.324, 24.475], [4.527, 0.242, 20.938], [8.39, 4.239, 17.221], [1.44, 3.469, 13.527], [0.522, 3.82, 24.467], [9.653, 7.32, 22.994], [5.063, 9.082, 18.52], [9.051, 6.97, 16.986], [7.655, 8.688, 19.578], [0.84, 9.285, 20.35], [8.577, 0.138, 19.163], [7.071, 9.066, 24.101], [4.941, 7.352, 20.737], [3.289, 2.07, 22.715], [5.817, 9.065, 22.518], [9.651, 3.82, 22.993], [0.523, 0.319, 24.468], [10.256, 7.307, 20.68], [8.539, 9.069, 22.707], [6.948, 0.569, 20.233], [7.736, 5.871, 19.693], [4.401, 7.322, 23.005], [10.063, 9.206, 18.724], [8.218, 7.318, 24.524], [2.963, 3.82, 24.527], [2.491, 6.05, 19.592], [5.775, 3.822, 24.476], [9.457, 2.036, 18.992], [8.216, 3.82, 24.52], [1.814, 9.068, 24.101], [9.765, 3.881, 20.906], [0.521, 7.319, 24.468], [3.436, 7.382, 16.82], [4.957, 1.454, 18.388], [5.822, 5.326, 20.302], [5.026, 5.718, 18.599], [0.479, 2.067, 20.409], [0.565, 5.564, 22.511], [6.806, 3.462, 19.818], [1.815, 5.567, 24.1], [7.07, 5.57, 24.101], [1.611, 0.592, 19.874], [7.673, 0.287, 17.366], [4.558, 3.791, 20.887], [9.652, 0.32, 22.995], [3.286, 9.072, 22.715], [2.962, 0.32, 24.53], [3.287, 5.571, 22.714], [0.562, 2.068, 22.513], [8.218, 0.318, 24.522], [4.403, 0.32, 23.006], [9.767, 0.246, 20.923], [9.032, 7.298, 18.97], [5.764, 10.441, 17.082], [5.84, 9.248, 20.392], [4.403, 3.822, 23.004], [10.228, 5.386, 18.72], [3.74, 7.342, 18.779], [2.391, 8.645, 19.446], [0.564, 9.065, 22.513], [8.535, 2.069, 22.707], [1.816, 2.069, 24.099], [2.961, 7.32, 24.528], [0.927, 5.322, 20.374], [5.628, 0.521, 13.197], [3.175, 3.744, 17.432], [9.651, 4.68, 14.518], [2.318, 7.864, 14.499], [6.692, 1.196, 10.611], [6.286, 6.192, 16.263], [4.711, 4.93, 12.68], [4.368, 7.345, 12.87], [5.838, 8.918, 13.564], [3.715, 5.574, 14.826], [2.278, 0.042, 17.285], [1.682, 3.523, 19.955], [7.645, 2.5, 15.441], [9.253, 9.178, 15.438]]}, "structure_after_r2SCAN": {"cell_angstrom": [10.5, 10.5, 30.0], "elements": "O O Si O O O O O O O Si O O O Si Si O O Si Si O O Si Si O O Si O Si Si O Si Si Si Si Si O Si Si O Si O Si O O O O O Si O O O O O O Si O O O O O O O Si O O Si O O O O O O Hf Hf Hf O O O Hf O O O O O Hf O O O Hf Hf Hf O O O Hf O O O O O Hf O O O O O O O Hf O O O O Hf O Hf O O Hf Hf O O O Hf O O O O O Hf O Hf Hf Hf Hf O Hf O O O Hf O Hf O Rb O O Rb Rb Y O Y O Rb O Rb Rb", "tags": "10100010110100101111011010000011100011111111101011110000100000100001011122112221211122111112122221211212212122121111121221112222222111121112222111111111111111", "positions_angstrom": [[8.476, 8.835, 10.335], [10.096, 2.97, 6.394], [2.904, 6.366, 15.463], [10.276, 7.886, 8.517], [8.275, 9.634, 7.874], [0.673, 5.413, 7.635], [7.952, 3.799, 10.718], [6.567, 9.819, 5.729], [1.268, 6.342, 10.024], [9.805, 2.048, 10.959], [7.968, 6.648, 6.743], [9.734, 10.119, 12.167], [10.433, 0.871, 7.938], [6.603, 4.826, 8.735], [9.084, 8.636, 11.845], [10.237, 1.318, 6.384], [1.521, 5.731, 15.994], [9.922, 1.868, 13.627], [5.049, 1.394, 14.016], [0.59, 6.118, 11.458], [8.426, 7.992, 5.887], [3.131, 2.842, 11.503], [2.832, 7.469, 12.894], [3.906, 7.888, 8.293], [2.517, 8.832, 12.024], [9.047, 0.356, 5.759], [1.273, 0.52, 8.769], [5.052, 3.951, 6.913], [8.095, 9.594, 6.261], [8.754, 8.41, 8.825], [1.879, 6.198, 12.438], [2.848, 9.528, 10.604], [3.312, 1.983, 10.12], [2.573, 0.771, 6.229], [4.541, 2.48, 7.364], [5.128, 10.182, 6.394], [3.672, 0.453, 10.611], [10.296, 1.129, 12.22], [0.226, 3.15, 14.384], [7.976, 8.406, 12.939], [6.568, 4.632, 10.402], [3.402, 1.372, 13.792], [2.413, 2.121, 12.796], [10.366, 4.668, 11.294], [10.127, 7.383, 11.811], [2.347, 10.496, 7.665], [5.273, 0.886, 15.546], [4.578, 6.407, 8.144], [9.494, 3.584, 10.434], [6.411, 5.845, 11.438], [5.418, 3.626, 10.873], [5.523, 2.92, 13.766], [7.896, 7.128, 8.312], [5.435, 1.147, 7.076], [3.135, 2.264, 6.568], [9.962, 4.317, 7.356], [0.574, 2.908, 15.928], [4.354, 2.448, 8.97], [2.32, 7.533, 8.054], [6.473, 6.124, 6.386], [8.878, 5.3, 6.633], [1.109, 0.936, 5.548], [3.874, 8.559, 9.773], [0.96, 6.769, 8.529], [9.624, 3.639, 8.803], [4.681, 8.892, 7.279], [5.628, 5.337, 7.536], [1.838, 1.907, 9.411], [3.78, 10.468, 5.47], [6.147, 8.699, 15.462], [1.402, 1.003, 12.207], [1.385, 9.853, 9.896], [6.165, 5.064, 22.341], [7.42, 1.562, 23.922], [8.89, 3.484, 18.987], [5.693, 1.502, 20.052], [8.888, 5.066, 22.528], [6.165, 1.562, 22.34], [6.128, -0.187, 24.297], [10.234, 4.911, 16.406], [6.126, 6.818, 24.297], [4.85, -0.247, 20.76], [8.604, 3.856, 17.104], [1.581, 3.308, 13.481], [0.873, 3.314, 24.289], [10.004, 6.814, 22.815], [5.407, 8.62, 18.35], [9.221, 6.603, 16.897], [7.981, 8.232, 19.474], [1.152, 8.798, 20.182], [8.885, -0.328, 18.989], [7.422, 8.56, 23.922], [5.263, 6.86, 20.558], [3.64, 1.565, 22.537], [6.168, 8.559, 22.339], [10.002, 3.314, 22.814], [0.874, -0.187, 24.29], [10.592, 6.822, 20.531], [8.89, 8.563, 22.529], [7.257, 0.101, 20.045], [8.057, 5.386, 19.609], [4.752, 6.817, 22.827], [10.371, 8.723, 18.556], [8.569, 6.812, 24.345], [3.314, 3.314, 24.349], [2.804, 5.555, 19.393], [6.126, 3.316, 24.298], [9.757, 1.558, 18.809], [8.567, 3.314, 24.341], [2.164, 8.563, 23.922], [10.097, 3.386, 20.726], [0.872, 6.814, 24.29], [3.662, 7.054, 16.716], [5.214, 1.013, 18.229], [6.134, 4.835, 20.12], [5.368, 5.262, 18.404], [0.801, 1.576, 20.218], [0.916, 5.058, 22.333], [7.105, 2.973, 19.62], [2.166, 5.062, 23.921], [7.421, 5.064, 23.922], [1.893, 0.097, 19.633], [7.93, -0.182, 17.202], [4.873, 3.304, 20.71], [10.003, -0.185, 22.816], [3.637, 8.566, 22.536], [3.313, -0.186, 24.352], [3.638, 5.066, 22.535], [0.912, 1.562, 22.335], [8.569, -0.188, 24.344], [4.754, -0.185, 22.828], [10.081, -0.238, 20.742], [9.31, 6.838, 18.885], [6.005, 10.05, 16.946], [6.162, 8.778, 20.231], [4.754, 3.316, 22.825], [10.526, 4.945, 18.555], [4.07, 6.869, 18.656], [2.749, 8.162, 19.369], [0.914, 8.559, 22.334], [8.886, 1.563, 22.528], [2.166, 1.563, 23.921], [3.312, 6.814, 24.35], [1.252, 4.83, 20.2], [5.704, 0.282, 13.019], [3.442, 3.298, 17.204], [9.788, 4.466, 14.423], [2.495, 7.688, 14.469], [6.742, 1.133, 10.542], [6.548, 5.85, 16.057], [4.816, 4.754, 12.661], [4.387, 7.154, 12.691], [5.913, 8.673, 13.4], [3.867, 5.34, 14.686], [2.545, -0.596, 17.038], [1.986, 3.036, 19.744], [7.807, 2.156, 15.344], [9.491, 8.786, 15.339]]}, "run_times": ["melt and quench of 2 cells with the learned potential PET-MAD, 64 runs (158 atoms): 3,027 to 5,849 s each on 4 vCPUs (AMD EPYC).", "r²SCAN relaxation, 123 runs (158 atoms): 144 to 1,060 s each on 16 vCPUs (AMD EPYC, Intel Xeon).", "HSE06 single point, 4 runs (158 atoms): 428 to 952 s each on 16 vCPUs (AMD EPYC, Intel Xeon)."]}